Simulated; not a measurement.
{"formula": "Sr3Cu2Sc2O5S2", "space_group": "I4/mmm", "property": "infrared spectrum", "method": {"name": "r²SCAN, from the harmonic vibrations at Γ and the Born charges", "program": "dft", "known_error": "In our tests of r²SCAN on 200 measured infrared and Raman lines of 41 crystals, half of the frequencies were within 1.6% and nine in ten within 7%, soft ones worst, but no intensity was compared with a measurement."}, "notes": ["By symmetry, the optical modes are 4A1g + 2B1g + 6Eg, seen in Raman spectra alone; 6A2u + 7Eu, seen in infrared spectra alone; and B2u, seen in neither.", "Only a few kinds of bond are examined in naming a mode's motion, so it may also stretch others.", "The lines are at their harmonic, transverse frequencies. Stability away from Γ wasn't calculated. Intensities are areas, averaged over directions and for a mole of the formula as it's written. A relative one has the largest as 100, and is null where symmetry forbids the line. Brackets give the direction of the field that is absorbed. Only the main shares of the kinetic energy are given.", "The remaining notes are on the crystal's structure and ground state.", "r²SCAN puts Cu's and Ag's filled d levels too high, so such a compound's gap is typically 0.8 to 1.5 eV too narrow, and can close."], "caution": "Some of these results are doubtful; see the notes after them.", "values": {"infrared_active_lines": 13, "strongest_line_cm-1": 545, "its_intensity_km_per_mol": 2937, "total_intensity_km_per_mol": 11257, "highest_polar_longitudinal_frequency_cm-1": 805, "lines": [{"frequency_cm-1": 37, "symmetry": "Eu (⊥ c)", "relative_intensity": 12, "raman_active": false, "kinetic_energy": "Sr 84%"}, {"frequency_cm-1": 46, "symmetry": "Eg", "relative_intensity": null, "raman_active": true, "kinetic_energy": "Cu 86%"}, {"frequency_cm-1": 65, "symmetry": "Eu (⊥ c)", "relative_intensity": 4, "raman_active": false, "kinetic_energy": "Cu 66%"}, {"frequency_cm-1": 68, "symmetry": "A2u (∥ c)", "relative_intensity": 17, "raman_active": false, "kinetic_energy": "Sr 57%, S 26%"}, {"frequency_cm-1": 77, "symmetry": "Eg", "relative_intensity": null, "raman_active": true, "kinetic_energy": "Sr 66%, O 16%"}, {"frequency_cm-1": 93, "symmetry": "B1g", "relative_intensity": null, "raman_active": true, "kinetic_energy": "Cu 100%"}, {"frequency_cm-1": 112, "symmetry": "A2u (∥ c)", "relative_intensity": 6, "raman_active": false, "kinetic_energy": "Cu 58%, O 17%"}, {"frequency_cm-1": 132, "symmetry": "A1g", "relative_intensity": null, "raman_active": true, "kinetic_energy": "Sr 79%"}, {"frequency_cm-1": 155, "symmetry": "Eu (⊥ c)", "relative_intensity": 12, "raman_active": false, "kinetic_energy": "S 83%"}, {"frequency_cm-1": 161, "symmetry": "Eu (⊥ c)", "relative_intensity": 26, "raman_active": false, "kinetic_energy": "Sr 46%, O 38%"}, {"frequency_cm-1": 176, "symmetry": "A2u (∥ c)", "relative_intensity": 5, "raman_active": false, "kinetic_energy": "S 49%, Sc 25%, Sr 17%"}, {"frequency_cm-1": 188, "symmetry": "A2u (∥ c)", "relative_intensity": 6, "raman_active": false, "kinetic_energy": "Sr 73%, Sc 15%"}, {"frequency_cm-1": 200, "symmetry": "Eg", "relative_intensity": null, "raman_active": true, "kinetic_energy": "Sc 40%, Sr 31%, O 29%"}, {"frequency_cm-1": 204, "symmetry": "B2u", "relative_intensity": null, "raman_active": false, "kinetic_energy": "O 100%"}, {"frequency_cm-1": 216, "symmetry": "B1g", "relative_intensity": null, "raman_active": true, "kinetic_energy": "O 100%"}, {"frequency_cm-1": 224, "symmetry": "Eg", "relative_intensity": null, "raman_active": true, "kinetic_energy": "S 87%"}, {"frequency_cm-1": 232, "symmetry": "Eu (⊥ c)", "relative_intensity": 4, "raman_active": false, "kinetic_energy": "O 75%"}, {"frequency_cm-1": 272, "symmetry": "A1g", "relative_intensity": null, "raman_active": true, "kinetic_energy": "S 84%"}, {"frequency_cm-1": 282, "symmetry": "A1g", "relative_intensity": null, "raman_active": true, "kinetic_energy": "Sc 45%, O 24%, Sr 18%"}, {"frequency_cm-1": 312, "symmetry": "Eg", "relative_intensity": null, "raman_active": true, "kinetic_energy": "O 64%, Sc 36%"}, {"frequency_cm-1": 318, "symmetry": "Eu (⊥ c)", "relative_intensity": 99, "raman_active": false, "kinetic_energy": "O 58%, Sc 40%"}, {"frequency_cm-1": 360, "symmetry": "A2u (∥ c)", "relative_intensity": 42, "raman_active": false, "kinetic_energy": "O 68%, Sc 22%"}, {"frequency_cm-1": 487, "symmetry": "A1g", "relative_intensity": null, "raman_active": true, "kinetic_energy": "O 56%, Sc 42%"}, {"frequency_cm-1": 544, "symmetry": "Eg", "relative_intensity": null, "raman_active": true, "kinetic_energy": "O 90%", "motion": "stretches Sc–O"}, {"frequency_cm-1": 545, "symmetry": "Eu (⊥ c)", "relative_intensity": 100, "raman_active": false, "kinetic_energy": "O 91%", "motion": "stretches Sc–O"}, {"frequency_cm-1": 745, "symmetry": "A2u (∥ c)", "relative_intensity": 51, "raman_active": false, "kinetic_energy": "O 90%", "motion": "stretches Sc–O"}]}, "structure": {"cell": {"a": 4.068, "c": 25.936}, "sites": [["Sr", "2a", 0, 0, 0], ["Sr", "4e", 0, 0, 0.1445], ["Cu", "4d", 0, 0.5, 0.25], ["Sc", "4e", 0, 0, 0.4237], ["O", "2b", 0, 0, 0.5], ["O", "8g", 0, 0.5, 0.0864], ["S", "4e", 0, 0, 0.3009]], "relaxed_in": "r²SCAN", "starting_structure": "a measured one from the Crystallography Open Database"}, "ground_state": {"method": "r²SCAN", "program": "dft", "energy_above_hull_meV_per_atom": 46, "magnetic_order": "none"}, "notes_on_the_results": {"notes": ["The second strongest line, at 318 cm⁻¹, is 99% as strong as the strongest, so a small error could make them change places.", "The Born charges, as means over directions and each element's atoms, are 2.62 for Sr, 0.82 for Cu, 4.09 for Sc, −2.73 for O and −2.02 for S. A line's dipole needn't follow from the mean Born charges, since their principal values run from 0.36 to 1.05 for Cu and from −4.59 to −1.73 for O."]}, "run_times": {"this_property": ["r²SCAN DFPT Γ-point phonons, permittivity and Born charges with their ground state (14 atoms, 100 k-points, further k-points of its own for the field's response): 58 s on 16 vCPUs (AMD EPYC)."]}}